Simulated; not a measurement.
{"film": "amorphous In–Mg–Zn oxide (In:Mg:Zn = 3:1:2)", "defect": "one added H", "series": "Added H atoms in amorphous In–Mg–Zn oxide (In:Mg:Zn = 3:1:2), from site to site", "method": "Plane-wave PAW DFT in our DFT code, at the one k-point (¼, ¼, ¼) and at the film's own fixed lattice. r²SCAN found the structures, with the middle of a smooth cutoff at 330 eV in the searches and then at 540 eV. HSE06, DD-PBE0 and HISS are single points at those structures, at 510 eV. DD-PBE0 has 1/ε∞ = 0.265 of exact exchange, by the film's calculated ε∞, and HISS is a double range-separated hybrid. An even number of electrons was relaxed without spin, and then tested for a lower magnetic state in r²SCAN, but in the hybrids only at saddles with a narrow gap. \"HSE06, relaxed\" is no single point, but has each structure converged again in HSE06. At each charge DFT relaxed starting structures about the site, and for a full shell that stayed there a learned potential proposed more. The lowest form at the site was taken, which needn't be the lowest in the cell. Where hops were searched, it then settled, step by step, into any lower minimum that it reaches with its electrons kept, either over less than 0.2 eV or, if that minimum is no hop away, by a way no higher than its lowest hop. Values are for the settled form unless they say otherwise. H was searched throughout one sphere, of radius 3.5 Å about an O, so its forms lie at different places. At +1 it's a hydroxyl. At −1 it was searched as H⁻ on metal, and separately as a hydroxyl beside two electrons that metals trap within 4.2 Å of the H, and a level takes the lower of those in each method unless it says otherwise. That second search mostly began by drawing two metals together as the O between them made way, or by making room for a lone pair on any Sn, Sb or Ge. It had no learned potential, hops or settling, so how fast its form arises is unknown, and charge 0 wasn't started from it. A formation energy has the Fermi level at the conduction edge, counts O from ½O₂ and H from ½H₂ at rest, and has Kumagai and Oba's correction for a charge's images. A level (q/q′) is the Fermi level at which those charges tie. Levels are counted from the same method's conduction edge in the perfect cell, with its atoms at rest, so a negative one is in the gap and a positive one in the band. That edge is at Γ, from a 2×2×2 mesh. Electrons that spread over more than a quarter of the atoms are the band's, and give no value. Atoms' shares and charges, lengths and harmonic wavenumbers are r²SCAN's. A free energy adds the ideal gas and three modes for each atom that comes or goes, and no other change in the film's vibrations or edges. To see whether the glass itself had relaxed, each full shell's form was undone, with any missing O put back in the best of up to 25 holes. A form one hop away wasn't, and may include such a gain. It's the end of one of the lowest few hops, and others may end lower. A metal counts as bonded to O and to H within 2.65 and 2.45 Å for In, 2.65 and 2.45 Å for Mg and 2.5 and 2.25 Å for Zn. A bond to O is broken or made if it passes that by 0.15 Å on both sides. Coordinates are in Å from the O, the vacant site, the H or the middle of two H.", "film's_making": "The film is modelled by 6 cubic and periodic cells of 162 atoms, with no surface and no hydrogen of their own. They're fully oxidised (In at +3, Mg at +2, Zn at +2), so no cation dopes them, and they have no carriers. A learned potential cooled each from a melt, at 30 K/ps from 1,900 to 700 K, at no pressure. Its cations began mixed at random, and cells so small can't show whether they would separate. 1 more of this film's cells was dropped for beginning to crystallise. r²SCAN relaxed the cells to zero pressure, though a cube keeps a shear stress, mostly of 1 to 2 GPa, and aged them: it put a vacancy (neutral, and +2) or a proton at each O, or a hydride beside each metal atom, relaxed, undid that and relaxed again, and kept forms that were over 0.04 eV lower with no O–O or metal–metal bond. A wider search can still find lower ones. A sputtered or ALD film isn't made so, and its structure may differ.", "known_errors": "A random sample of defects was repeated, across some tens of amorphous oxides of In or Sn with various other cations. At the same structures, 34 r²SCAN levels differed in VASP by 0.03 eV, and 70 formation energies by 0.05 (root mean squares; 2 and 4% of the gap). From each method's conduction edge, 136 levels lay on average 0.53 eV higher in r²SCAN than in the RPA with G₀W₀'s edge, and 0.38 higher in HSE06 (20 and 14% of G₀W₀'s gap). DD-PBE0's and HISS's differed from the RPA's by 2 and 4% of it (root mean squares), though their gaps are 19 and 23% wider. None of those was a one-electron level, or that of a hydroxyl's own search. At 16 sites in ten oxides with other cations than In, Ga and Zn, about 50% more starts were added to r²SCAN's search for a hydroxyl at −1. Fourteen kept their energy within 0.05 eV. One came out 0.09 eV higher, and one 0.74 lower, which lowers its level by about a third of r²SCAN's gap. The following tests are of the same methods in amorphous In–Ga–Zn oxides. At 34 sites r²SCAN's search was repeated with twice the effort and another seed. Of their 60 forms, 49 kept their energy within 0.05 eV. Seven came out lower, by up to 0.4 eV (about 30% of r²SCAN's gap), and four higher, by up to 0.75. Forms in five compositions were relaxed again in cells eight times as large, in r²SCAN at the lower cutoff and with no new search. Some bare vacancies then gave their electrons to the band, and fell by 0.4 to 1.5 eV (30% of r²SCAN's gap or more), so the small cell can hold forms that a film wouldn't. They were all three neutral ones whose filled level lay within 0.3 eV of the conduction edge, three of 13 from there to 0.7, and seven of nine at +1 within 0.6, but none of 13 deeper forms. With electrons kept at the defect, 39 levels moved by 0.05 eV (root mean square; 4% of that gap), and 81 formation energies by 0.06, but 20 others, in which more than five atoms move over 0.5 Å, by 0.18 (15%). Those tests were made before the hydroxyl was searched at −1. With about twice the starts its energy stayed within 0.05 eV at 17 of 24 sites, fell at six, by up to 0.3 eV (about 25% of r²SCAN's gap), and rose at one, by 0.4. A site then also starts from the whole cell's other minima, which lowered about one in eight, by a median of 0.3 eV and up to 1.2. Others may be missed by as much. In cells eight times as large, 20 forms with two electrons trapped beside one H were relaxed again too. Five of the nine whose filled level lay over r²SCAN's conduction edge or within 0.3 eV of it gave them to the band, but none of 11 deeper ones. With their electrons kept, their levels moved by 0.05 eV (root mean square; 3% of r²SCAN's gap). With the hydroxyl, 13 r²SCAN levels differed in VASP by 0.02 eV (2% of the gap), and 11 lay on average 0.57 eV over the RPA's, HSE06's 0.36 over, DD-PBE0's 0.04 under and HISS's 0.06 over (19, 12, 1 and 2% of G₀W₀'s gap). The correction for images puts its whole charge at the H, which by a model of two point charges lowers its level by about 0.02 eV.", "lab_check": "Nothing that this method gives for defects in this film has been checked against measurements. Against six measured amorphous oxides with Sn or Mg, HSE06's gaps were on average 31% too narrow, and HISS's and DD-PBE0's 12 and 15% off (root mean squares). What follows is of the same method in oxides of In, Ga and Zn alone. We found no measured thermodynamic level or formation energy of this defect in an amorphous film, so those and their trends with composition are unchecked. r²SCAN and HSE06 make H a shallow donor in crystalline ZnO, In₂O₃ and β-Ga₂O₃, as H or muonium is observed to be, while DD-PBE0 and HISS put its (+1/−1) level 0.3 eV under β-Ga₂O₃'s conduction edge. In dense amorphous InGaZnO₄ each method makes the lowest H⁺ stabler than the lowest H⁻ up to the conduction edge, in all eight cells, and in HSE06 no neutral atom was stable at any of 58 sites, as measured carriers and muons imply. A hydroxyl beside two trapped electrons, which was searched after that check, is stabler than the cell's lowest H⁺ at the edge in one of them in DD-PBE0 and HISS, and in none in r²SCAN or HSE06. With no bar set, H⁻'s filled level there (at the 50 or so sites where it stood out from the valence band) was on average 27% shallower in HSE06 than a measured state that grows with H but may be OH's, and 3 to 6% deeper in HISS and DD-PBE0. Five of hydrogen's harmonic wavenumbers in crystalline ZnO and In₂O₃ were 5.3% from measured ones in r²SCAN (root mean square, with the stretches' anharmonicity taken out), which just misses our bar of 5%. HSE06's gap of amorphous InGaZnO₄ is 21% under measured ones, and DD-PBE0's and HISS's are 8 to 9% over.", "cell": {"atoms": "In36 Mg12 Zn24 O90", "side_Å": 12.78, "film's_density_g/cm³": 5.93}, "site": "cell 5, site 95, an O that was chosen at random, apart from its cell's others", "cell's_gap_eV": {"r²SCAN": 0.99, "HSE06": 1.99, "DD-PBE0": 2.82, "HISS": 2.87, "HSE06, relaxed": 2.07}, "calculated_static_permittivity_in_the_correction": 13.3, "charges": [{"charge": "+1", "starting_structures": "57, of which 19 went to another place or bonding", "hydrogen_is": "a hydroxyl", "hydrogen": [{"nearest_O_Å": 0.986, "next_O_Å": 1.84, "between_those_O_Å": 2.77, "nearest_O's_metals": "Mg at 1.99 Å (4 O), In at 2.15 Å (5 O)", "Bader_charge_e": 0.6}], "from_the_chosen_site_Å": 3.49, "film's_change": {"furthest_move": "In by 1.06 Å", "move_over_0.5_Å": "1 In and 1 O", "bonds_broken": "2 In–O", "bonds_made": "1 In–O"}, "atoms_within_3.5_Å_xyz": "H 0.00 0.00 0.00; O 0.84 -0.49 -0.15; O -1.04 1.46 0.41; Mg 2.05 0.57 -1.33; In 0.12 1.49 2.12; In 0.82 -2.64 -0.28; O -0.95 -2.18 -1.54; Mg -0.82 2.39 -1.30; In -0.37 -0.69 -2.89; O 1.18 2.27 -1.57; O -1.32 1.04 -2.61; In -2.68 -1.64 -0.18; O -2.84 -0.45 1.49; O 0.81 -0.21 3.21; O 1.96 2.26 1.43; Zn 2.02 -1.42 2.34", "H's_wavenumbers_cm⁻¹": [3292, 982, 920], "formation_energy_eV": {"r²SCAN": -1.1, "HSE06": -0.88, "DD-PBE0": -0.52, "HISS": -0.46, "HSE06, relaxed": -0.85}, "of_which_the_images'_correction_in_r²SCAN_eV": 0.1, "a_lower_form_one_hop_away": {"hop": "the proton moves to another O", "barrier_in_r²SCAN_eV": 0.91, "formation_energy_eV": {"r²SCAN": -1.33, "HSE06": -1.22, "DD-PBE0": -0.87, "HISS": -0.94, "HSE06, relaxed": -1.19}}, "to_add_for_a_free_energy_eV": {"for its H, against 0.05 bar of H₂": {"100 °C": 0.44}}}, {"charge": "0", "searched_without": "any start from the hydroxyl beside trapped electrons, which with one electron may be a form too, and the lowest", "starting_structures": "2, of which 2 gave electrons to the conduction band", "no_form": "r²SCAN found none here, and the hybrids weren't tried."}, {"charge": "−1", "searched_as": "H⁻ on metal", "starting_structures": "45, of which 16 gave electrons to the conduction band and 3 went to another place or bonding", "hydrogen_is": "H on metal", "hydrogen": [{"nearest_O_Å": 2.36, "its_metals": "In at 1.77 Å (5 O), Zn at 2.05 Å (4 O), In at 2.38 Å (5 O)", "Bader_charge_e": -0.44}], "from_the_chosen_site_Å": 1.71, "film's_change": {"furthest_move": "O by 1.18 Å", "move_over_0.5_Å": "5 O, 2 Zn and 1 Mg", "bonds_broken": "3 In–O, 1 Mg–O and 2 Zn–O", "bonds_made": "4 In–O and 3 Zn–O"}, "atoms_within_3.5_Å_xyz": "H 0.00 0.00 0.00; In 1.04 1.27 -0.67; Zn 1.05 -0.71 1.62; O -2.34 -0.10 -0.26; In -1.21 -1.98 -0.55; O 0.39 -2.32 0.71; O -0.31 0.46 2.45; O 2.43 0.47 0.93; O -0.26 0.99 -2.45; Zn -1.88 1.56 -1.40; In -2.19 0.67 1.67; O 2.31 -0.06 -1.87; O -0.45 3.00 -0.56; Zn 0.95 -0.86 -2.93; O -0.81 -1.68 -2.66", "H's_wavenumbers_cm⁻¹": [1644, 896, 550], "highest_filled_Kohn–Sham_level_with_over_8%_on_H,_where_near_or_over_the_valence_edge_eV": {"r²SCAN": -0.9, "HSE06": -1.66, "DD-PBE0": -2.48, "HISS": -2.45, "HSE06, relaxed": -1.71}, "formation_energy_eV": {"r²SCAN": 1.52, "HSE06": 1.25, "DD-PBE0": 0.87, "HISS": 0.77, "HSE06, relaxed": 1.23}, "of_which_the_images'_correction_in_r²SCAN_eV": 0.04}, {"charge": "−1", "searched_as": "a hydroxyl beside two trapped electrons", "starting_structures": "94, of which 61 gave electrons to the conduction band, 11 went to another place or bonding and 2 trapped their charge elsewhere in the film", "hydrogen_is": "a hydroxyl", "hydrogen": [{"nearest_O_Å": 0.964, "next_O_Å": 1.93, "between_those_O_Å": 2.84, "nearest_O's_metals": "Zn at 2.10 Å (5 O), Mg at 2.18 Å (5 O), In at 2.34 Å (4 O)", "Bader_charge_e": 0.55}], "trapped_electrons": {"of_the_highest_filled_level": "In with 4 O has 15% (and gains 0.54 e), In with 4 O has 13% (and gains 0.51 e)", "closest_of_those_metals": "In–In at 2.79 Å, against 3.23 in the perfect film"}, "from_the_chosen_site_Å": 3.13, "film's_change": {"furthest_move": "O by 3.15 Å", "move_over_0.5_Å": "3 O and 1 Mg", "bonds_broken": "1 In–O and 1 Mg–O", "bonds_made": "1 In–O, 2 Mg–O and 1 Zn–O"}, "atoms_within_3.5_Å_xyz": "H 0.00 0.00 0.00; O -0.51 0.01 0.82; O 0.39 -0.38 -1.85; In -1.10 -1.85 -1.10; Zn -2.38 0.94 0.51; O 2.31 -0.17 1.25; In 2.54 -0.12 -0.82; In 0.94 1.12 2.28; O 0.57 -2.64 0.39; O -1.27 2.38 -0.43; In -1.03 1.32 -2.25; O -2.57 -0.08 -1.26; Zn 1.39 -1.80 1.92; Mg -1.54 -1.12 2.36; O -2.01 -2.39 0.78; O 0.28 -0.70 3.20", "H's_wavenumbers_cm⁻¹": [3679, 898, 612], "trapped_electrons'_Kohn–Sham_level_eV": {"r²SCAN": -0.62, "HSE06": -1.31, "DD-PBE0": -2.09, "HISS": -1.93, "HSE06, relaxed": -1.37}, "formation_energy_eV": {"r²SCAN": 1.09, "HSE06": 0.9, "DD-PBE0": 0.53, "HISS": 0.6, "HSE06, relaxed": 0.87}, "of_which_the_images'_correction_in_r²SCAN_eV": 0.1, "to_add_for_a_free_energy_eV": {"for its H, against 0.05 bar of H₂": {"100 °C": 0.44}}, "relaxed_at_+1,_in_r²SCAN_at_the_lower_cutoff": {"over_the_form_given_at_+1_eV": 0.34, "film's_furthest_atom_from_its_first_place_Å": 1.04}}], "level_(+1/−1)_from_the_conduction_edge_eV": {"r²SCAN": 1.09, "HSE06": 0.89, "DD-PBE0": 0.53, "HISS": 0.53, "HSE06, relaxed": 0.86}, "that_level_with_each_form_at_−1_eV": {"searched as H⁻ on metal": {"r²SCAN": 1.31, "HSE06": 1.07, "DD-PBE0": 0.7, "HISS": 0.61, "HSE06, relaxed": 1.04}, "searched as a hydroxyl beside two trapped electrons": {"r²SCAN": 1.09, "HSE06": 0.89, "DD-PBE0": 0.53, "HISS": 0.53, "HSE06, relaxed": 0.86}}, "that_level_with_the_lower_forms_one_hop_away_eV": {"r²SCAN": 1.21, "HSE06": 1.06, "DD-PBE0": 0.7, "HISS": 0.77, "HSE06, relaxed": 1.03}, "stable_charge_at_the_conduction_edge,_before_any_hop": {"r²SCAN": "+1", "HSE06": "+1", "DD-PBE0": "+1", "HISS": "+1", "HSE06, relaxed": "+1"}, "those_methods_agree_on_it": true, "notes": ["In the first form at −1, the film doesn't go back once the defect is undone, but in r²SCAN stays 0.11 eV over where it began."], "note_on_the_runs": "A run of rough relaxations has up to four, with the time of all and the steps of the longest.", "run_times": ["rough r²SCAN relaxations of a search, in our DFT code, 59 runs (162 to 163 atoms): 93 to 1,299 s each on 4 vCPUs (AMD EPYC, Intel Xeon).", "relaxations with a learned potential, and not DFT, 2 runs (163 atoms): 3 to 4 s each on one shared H100.", "r²SCAN relaxation and single point, in our DFT code, 6 runs (162 to 163 atoms): 170 to 565 s each on 8 vCPUs (AMD EPYC, Intel Xeon).", "single points in HSE06, DD-PBE0, HISS, with the search for lower states, in our DFT code, 4 runs (162 to 163 atoms): 42 to 55 s each on one H100.", "HSE06 relaxation and single point, in our DFT code, 4 runs (162 to 163 atoms): 24 to 25 s each on one H100.", "r²SCAN force constants by finite differences, in our DFT code, 3 runs (163 atoms): 286 to 767 s each on 8 vCPUs (Intel Xeon).", "the molecule H₂ in each method, in our DFT code (2 atoms): 104 s on one H200.", "single points in r²SCAN, HSE06, DD-PBE0, HISS, with the search for lower states, in our DFT code (162 atoms): 123 s on one H100.", "single points in HSE06, with the search for lower states, in our DFT code (162 atoms): 38 s on one H100."]}